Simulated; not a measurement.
{"formula": "Ge3N4", "space_group": "Fd-3m", "property": "point defect", "of": {"defect": "Ge on N's site"}, "method": {"name": "HSE06 supercell at one k-point, with the atoms held where r²SCAN left them after a search in PBEsol, and corrected for its size", "program": "VASP 6.6.1, with our DFT code for the band gap and the permittivities, and pydefect 0.10.1 for the correction", "known_error": "This sort of defect wasn't checked systematically, but donors' levels deeper than 0.1 eV were 0.3 eV from measured ones on average, and anion vacancies' 0.5 eV."}, "notes": ["The remaining notes are on the crystal's structure and ground state.", "The gap in r²SCAN is typically 20 to 30% too narrow, by our tests."], "caution": "Some of these results are doubtful; see the notes after them.", "structure": {"origin_choice": 2, "cell": {"a": 8.215}, "sites": [["Ge", "8a", 0.125, 0.125, 0.125], ["Ge", "16d", 0.5, 0.5, 0.5], ["N", "32e", 0.2581, 0.2581, 0.2581]], "relaxed_in": "r²SCAN", "starting_structure": "a calculated one from the Materials Project"}, "values": {"host_band_gap_eV": 3.44, "stable_charges": null, "transition_levels": [{"charges": "+3/+1", "above_valence_band_eV": 1.95, "below_conduction_band_eV": 1.49}, {"charges": "+1/0", "above_valence_band_eV": 2.08, "below_conduction_band_eV": 1.36}, {"charges": "0/-1", "above_valence_band_eV": 2.42, "below_conduction_band_eV": 1.02}]}, "ground_state": {"method": "r²SCAN", "program": "our DFT code", "energy_above_hull_meV_per_atom": 108, "magnetic_order": "none"}, "notes_on_the_results": {"notes": ["Charges from +3 to −1 were calculated, in a supercell of 84 atoms whose images lie 10.1 Å apart. There, at one mean-value k-point, away from Γ, VASP relaxed 14 defect structures with PBEsol, and then, with r²SCAN, the best at each charge that the defect held. A relaxation stops, often at its first step in the second functional, once it is predicted to gain under 4 meV more in the first or 8 meV in the second, and that gain is counted. One that runs out of steps may have up to 50 meV left. The size correction (after Kumagai and Oba) uses a static permittivity of 14.8.", "VASP then ran HSE06 on five of the defect's structures and on the perfect cell, with the atoms held. Those are the states that were stable in r²SCAN or might become so, and the hybrid hasn't tested any other charge. The valence-band top is the perfect cell's highest level, moved by r²SCAN's step from its k-point to the true top, and the gap of 3.4 eV is HSE06's by our DFT code.", "The study in r²SCAN has these doubts. A separate search, for the crystal's doping limits, found this defect lower, with a formation energy at the valence-band top of −0.04 eV at a charge of +5 and 0.88 eV at +4. So which charges are stable isn't settled, nor is any level or energy that this undercuts. The hybrid ran only on its structures, so a level beside a charge of +5 and +4 isn't settled here either.", "As the Fermi level rises through the gap, the defect's charge seems to go from +3 to +1, then 0, then −1. (+3/+1) lies 1.95 eV above the valence-band top and 1.49 eV below the conduction-band bottom. It takes more than one electron at once (negative U), and there the charge +2 lies 0.27 eV higher. (+1/0) lies 2.08 eV above the valence-band top and 1.36 eV below the conduction-band bottom. (0/−1) lies 2.42 eV above the valence-band top and 1.02 eV below the conduction-band bottom.", "Counting from the valence-band top, the study from r²SCAN's energies, in the same gap, has (+3/+1) at 1.92 eV; (+1/0) at 2.10 eV; (0/−1) at 2.53 eV.", "At a charge of −1, it has 4 Ge at 2.14 to 2.20 Å, where N had 4 Ge at 1.89 to 1.99 Å. At a charge of 0, with one unpaired electron and 31% of the atoms' spin on one Ge, it has 4 Ge at 2.15 to 2.28 Å, where N had 4 Ge at 1.89 to 1.99 Å. At a charge of +1, it has 4 Ge at 2.17 to 2.36 Å, where N had 4 Ge at 1.89 to 1.99 Å. At a charge of +3, it has 2 N at 2.06 Å and 3 Ge at 2.21 to 2.36 Å, where N had 4 Ge at 1.89 to 1.99 Å (of which 1 Ge is now 3.01 Å away), and lies 0.9 Å off the site.", "No charge more positive than +3 was calculated, though it may reach one, so a level may be missing. Only the nearest neighbours are listed, so longer bonds may be left out.", "HSE06 often makes so wide a gap too narrow, by a few tenths of an eV or, in the widest, by over 2 eV, so levels may lie further from one edge or both than is given, and one just inside the true gap may be missed.", "The remaining notes are on the crystal's structure and ground state.", "The crystal lies 108 meV per atom above another structure of this formula, one from the Materials Project in space group P31c."]}, "run_times": {"this_property": ["Our DFT code, r²SCAN single point (14 atoms, 4×4×4 k-mesh): 5 s on 4 vCPUs (AMD EPYC).", "Our DFT code, HSE06 single point with band energies (14 atoms, 4×4×4 k-mesh, bands at 1 k-point): 16 s on 16 vCPUs (AMD EPYC).", "Our DFT code, r²SCAN single point with band energies (14 atoms, 5×5×5 k-mesh, bands at 4 k-points): 6 s on 4 vCPUs (AMD EPYC).", "Our DFT code, r²SCAN DFPT Γ-point phonons, permittivity and Born charges with their ground state (14 atoms, 5×5×5 k-mesh, further k-points of its own for the field's response): 42 s on 4 vCPUs (AMD EPYC 9R45).", "pydefect, finite-size charge corrections, 19 runs: 2 to 3 s each on 4 vCPUs (AMD EPYC), summing to 45 s.", "Its runs, timed or not, include those on the perfect crystal, and the semilocal search for the defect's structures."]}}